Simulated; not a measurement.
{"formula": "ZrPtAl", "space_group": "P-62c", "property": "plasma frequency and Fermi velocity", "method": {"name": "r²SCAN", "program": "The DFT code and BoltzTraP2 26.3.1", "known_error": "In our tests on 28 metals, its plasma frequencies missed the measured ones by 13% in the median and were mostly too high, most of all in the magnets Fe and FeSn, at 1.7 and 2.6 times the measured."}, "notes": ["BoltzTraP2 interpolated the bands from 370 irreducible k-points. The sums over the Fermi surface are at 300 K, without spin–orbit coupling. The plasma frequency is Drude's, unscreened. All electrons are taken to have one mean free path λ, which isn't calculated. Correlations that make electrons heavier are left out."], "caution": "The crystal's structure or ground state is in some doubt; see the notes after the results.", "structure": {"cell": {"a": 7.119, "c": 7.27}, "sites": [["Zr", "6h", 0.0186, 0.4133, 0.25], ["Pt", "2b", 0, 0, 0.25], ["Pt", "4f", "1/3", "2/3", 0.5265], ["Al", "6g", 0.743, 0, 0]], "relaxed_in": "r²SCAN", "starting_structure": "a calculated one from the Materials Project"}, "values": {"plasma_frequency_eV": 2.09, "rms_fermi_velocity_1e5_m_per_s": 2.04, "resistivity_times_mean_free_path_1e-16_ohm_m2": 27.1, "lowest_plasma_frequency_eV": 1.2, "highest_plasma_frequency_eV": 3.2, "resistivity_times_mean_free_path_along_best_axis_1e-16_ohm_m2": 12.9, "resistivity_times_mean_free_path_along_worst_axis_1e-16_ohm_m2": 59.6}, "ground_state": {"method": "r²SCAN", "program": "dft", "energy_above_hull_meV_per_atom": 0, "magnetic_order": "none"}, "notes_on_the_results": {"notes": ["The plasma frequency is 1.20 eV in the ab plane and 3.20 along c, with a root mean square of 2.09.", "The resistivity times λ is 59.6 × 10⁻¹⁶ Ω m² in the ab plane and 12.9 along c, with a harmonic mean of 27.1.", "The remaining notes are on the crystal's structure and ground state.", "Spin–orbit coupling takes the ground state's density of states at the Fermi level from 0.64 to 0.47 per eV per atom. So large a change may come from a sharp peak, and is then unreliable."]}, "run_times": {"this_property": ["r²SCAN single point with band energies, 7 runs (18 atoms, 6×6×6 k-mesh): from 13 s (bands at 32 k-points) to 48 s (bands at 370 k-points) on 16 vCPUs (AMD EPYC), summing to 3.5 min.", "BoltzTraP2, band interpolation and Boltzmann transport, 4 runs (18 atoms, 6 bands): from 3 s (32 irreducible k-points) to 4 s (370 irreducible k-points) on 4 vCPUs (AMD EPYC), summing to 13 s.", "Together these used 58 vCPU-minutes."]}}